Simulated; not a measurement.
{"what": "Modifying a surface, as before an etch: added Br, on bare Ir(111)", "coverage": "1 Br atom in the cell, which is 1.3 per nm², or 1/12 for each (1×1) cell of the unreconstructed face", "series": "The coverage changes, through 1, 3, 4, 6, 9 and 12 in the cell.", "method": "Plane-wave PAW DFT in our DFT code, with a smooth cutoff centred on 570 eV, a shifted 4×4 mesh, a dipole correction, and Gaussian smearing of 0.2 eV, extrapolated to zero. Slabs and gases were relaxed in r²SCAN+rVV10. RPBE and rev-vdW-DF2 are single points on the r²SCAN+rVV10 structures and lattice, and of those only rev-vdW-DF2 has dispersion. The cell keeps the untreated lattice, so a modified layer can be strained. Energies have no zero-point, thermal or spin–orbit terms, and none is a barrier. Each slab's energy had a search for lower electronic states, spin-polarised ones included. Each gas is the lowest of a few shapes, in each functional's own lowest spin, which needn't be the measured ground state.", "starting_surface": "Ir₆₀, over 76.4 Å². The slab was cut from the bulk crystal, with 5 atomic layers. The lowest 2 are held at the bulk's places.", "search": "Basin hopping with short anneals, on the learned potentials PET-MAD-XS and PET-MAD-S (1.6), which have no spin, tried 7,780 structures, with the added atoms on the surface, in its bonds and beneath it. The lowest structures with other added elements were also tried here, first on a learned potential. The surface's own atoms could move, but none was added or lost. A structure didn't count if a molecule had come off, if two like added atoms had bonded, if one lay among the held atoms, or if it stood over 6 Å above the starting top. DFT calculated 3 of them and relaxed 1, with PET-MAD-S choosing the optimiser's steps. DFT ranked them without spin, apart from the few that had a search for lower states. The lowest in this cell needn't be the real surface's form, nor one that it can reach.", "known_errors": "This kind's check against measurements passed for structures, and missed for energies and levels. In r²SCAN+rVV10, 25 bond lengths of adatoms on metals, Si and Ge were off by a mean 1.3% (0.03 Å), and the commonest site was right in all 30 layers, though for I on Ni(100) the lowest structure was a rebuilt one, and not the measured overlayer. It overbound H, O, Cl and I on metals by a mean 12% of the bond to the free atom (0.41 eV in 14 cases, against a mark of 8%), and by 28% in the four with a halogen. On those 14, rev-vdW-DF2 erred by 12% and RPBE by 5%. They take the lowest calculated coverage, which can be below the measured one. In r²SCAN+rVV10, eight changes of a work function, ionisation energy or electron affinity were off by a mean 38% (0.51 eV, against a mark of 25%), and 11 of 12 measured signs were right. The largest error was 87% (2.6 eV), for O on diamond, where the search found a rebuilt layer that the real surface needn't have. Against nine measured enthalpies of reactions among main-group gases, the bare electronic energies were off by a mean 2% (0.16 eV) in r²SCAN+rVV10, 8% in RPBE, 5% in rev-vdW-DF2 and 2% in HSE06. Against four of tungsten's fluorides, which also lack spin–orbit coupling, r²SCAN+rVV10 overbound by a mean 7% (0.9 eV). Removal energies haven't been checked against measurements, and aren't etch rates. They can jump by several eV between coverages, with how well the hole heals. Of about 1,600 whose remaining atoms another calculation also reached, a fifth were over 10% lower with the rest in its lowest known form. RPBE's removal energies can be far below the others'. In one test each on Si, TiN and HfO₂, relaxing the slabs in RPBE at its own volume raised them by 1, 5 and 19% (up to 0.65 eV), which closed under a fifth of that difference. A second search, twice as hard and from another seed, ended over 0.05 eV a cell above or below the first in 3 of 78 plain overlayers, and in 33 of 76 rebuilt layers. Those 33 differed by a median 3% of the mean reaction energy (0.04 eV), and four by over 10%. On the same structures and one k-point, VASP differed from our DFT code by a mean 0.7% in both 173 reaction energies (0.01 eV) and 100 removal energies (0.03 eV).", "lowest_structure_in_r²SCAN+rVV10": "The added atoms lie on the surface, and break none of its back bonds.", "reaction_energies_eV (negative is downhill)": [{"reaction": "1/2 Br₂(g) → Br(surface)", "mean_from_the_starting_surface": {"r²SCAN+rVV10": -2.11, "RPBE": -1.24, "rev-vdW-DF2": -1.81}, "methods_on_its_sign": "they agree"}, {"reaction": "Br(g) → Br(surface)", "mean_from_the_starting_surface": {"r²SCAN+rVV10": -3.27, "RPBE": -2.36, "rev-vdW-DF2": -3.05}, "methods_on_its_sign": "they agree"}, {"reaction": "HBr(g) → Br(surface) + 1/2 H₂(g)", "mean_from_the_starting_surface": {"r²SCAN+rVV10": -1.58, "RPBE": -0.77, "rev-vdW-DF2": -1.37}, "methods_on_its_sign": "they agree"}], "taking_off_an_atom": {"about": "The energy to take one atom of the surface into the gas, alone or with ligands from within 5 Å. PET-MAD-S ranked up to 12 unlike atoms that have enough within that reach, mostly with only their own and the nearest others, and DFT relaxed what the easiest of those left behind. That had no further search, so each value is an upper bound on its reaction's energy in this cell. A lone atom was taken from a modified site. Bonds and moves are net changes, since a like atom can drop into the hole. Only these products were tried.", "from_this_surface": [{"leaves_as": "Ir(g)", "its_unpaired_electrons_in_r²SCAN+rVV10": 3, "energy_eV": {"r²SCAN+rVV10": 9.0, "RPBE": 7.6, "rev-vdW-DF2": 8.97}, "methods_on_the_sign": "they agree", "bonds_cut": {"Ir–Ir": 9, "Ir–Br": 1}, "atoms_tried": 1, "largest_move_of_the_rest_Å": 0.18}], "from_the_starting_surface": [{"leaves_as": "Ir(g)", "its_unpaired_electrons_in_r²SCAN+rVV10": 3, "energy_eV": {"r²SCAN+rVV10": 9.39, "RPBE": 8.04, "rev-vdW-DF2": 9.35}, "methods_on_the_sign": "they agree", "bonds_cut": {"Ir–Ir": 9}, "atoms_tried": 1, "largest_move_of_the_rest_Å": 0.05}]}, "the_modified_layer": {"about": "All in r²SCAN+rVV10, as means over each group. For the surface's own atoms, two numbers are the values before and after the modification. Bonds are judged by distance. A back bond joins two of the starting surface's atoms, other than H and terminal groups, and counts as broken once it's 25% longer or another atom has gone into it. ICOHP (more negative for a stronger covalent bond, and not a bond energy) and the bond order ICOBI come from our DFT code's own, still provisional projection, and compare only between bonds of the same elements. Bader's charges are left out where their basins are in doubt. Löwdin's depend on the projection, and show only trends.", "added_atoms": [{"atoms": "1 Br, bonded to 3 Ir, in an fcc hollow", "height_over_those_Å": 2.03, "Bader_charge_e": -0.21, "Löwdin_charge_e": -0.08, "Br–Ir": {"length_Å": 2.595, "ICOHP_eV": -1.75, "ICOBI": 0.28}}], "lowest_and_highest_added_atom_over_the_starting_top_Å": [2.05, 2.05], "mean_distance_to_the_nearest_like_added_atom_Å": {"Br": 9.39}, "the_surface's_atoms": [{"atoms": "3 Ir, bonded to 1 Br of the added atoms", "rise_Å": 0.02, "Bader_charge_e": [-0.07, 0.01], "change_of_Löwdin_charge_e": 0.04, "back_bonds_an_atom": {"before": 9.0, "kept": 9.0}, "kept_back_bonds": {"to": "Ir", "length_Å": [2.699, 2.722], "ICOHP_eV": [-1.53, -1.44], "ICOBI": [0.277, 0.256]}}], "broken_back_bonds_in_the_cell": 0}, "levels_eV": {"work_function_before_and_after": {"r²SCAN+rVV10": [5.65, 5.21], "RPBE": [5.36, 4.92], "rev-vdW-DF2": [5.77, 5.29]}, "its_change": {"r²SCAN+rVV10": -0.44, "RPBE": -0.44, "rev-vdW-DF2": -0.47}}, "other_structures": {"others_that_r²SCAN+rVV10_relaxed_to_within_0.01_to_0.2_eV_a_cell": 0}, "structure": {"about": "Relaxed in r²SCAN+rVV10, in Cartesian Å, and without its 36 deepest atoms.", "cell": [[9.391, 0.0, 0.0], [-4.695, 8.133, 0.0], [0.0, 0.0, 28.0]], "added": ["Br 0.00 2.71 12.84"], "others": ["Ir -0.81 4.11 10.82", "Ir 1.62 2.71 10.82", "Ir 8.58 1.31 10.82", "Ir 3.92 1.34 10.80", "Ir 6.24 5.42 10.80", "Ir -0.77 6.79 10.80", "Ir 3.92 4.08 10.80", "Ir 1.55 8.13 10.80", "Ir 3.92 6.76 10.80", "Ir 1.59 5.46 10.79", "Ir -3.11 8.10 10.78", "Ir 6.22 2.71 10.78", "Ir -1.56 5.41 8.66", "Ir 3.11 2.71 8.66", "Ir 7.83 0.01 8.66", "Ir -1.56 2.71 8.63", "Ir 0.78 1.36 8.63", "Ir 0.78 4.07 8.63", "Ir 3.13 5.42 8.62", "Ir 0.79 6.78 8.62", "Ir -3.91 6.78 8.62", "Ir -1.57 8.13 8.62", "Ir 5.48 1.36 8.62", "Ir 5.48 4.06 8.62"]}, "run_times": ["r²SCAN+rVV10 relaxation of the starting surface in our DFT code, with other functionals' single points (60 atoms): 1,848 s on 16 vCPUs (AMD EPYC).", "r²SCAN+rVV10 relaxations of a gas in our DFT code, with other functionals' single points, 5 runs (1 to 2 atoms): 29 to 1,211 s each on 8 vCPUs (AMD EPYC).", "relaxations with the treatment undone, on the learned potential PET-MAD-S (1.6): 28 s on 32 vCPUs (Intel Xeon).", "r²SCAN+rVV10 relaxations of the surfaces that products leave behind, in our DFT code, with other functionals' single points, 2 runs (59 to 60 atoms): 1,747 to 2,033 s each on 32 vCPUs (Intel Xeon).", "basin hopping on the learned potentials PET-MAD-XS and PET-MAD-S (1.6), 2 runs (61 atoms): 523 to 639 s each on 16 vCPUs (Intel Xeon).", "r²SCAN+rVV10 relaxations of a coverage's candidates in our DFT code, with other functionals' single points (61 atoms): 3,603 s on 32 vCPUs (Intel Xeon).", "relaxations with a learned potential, and not DFT (61 atoms): 1 s on one shared H100."]}